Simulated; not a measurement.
{"formula": "GeSi3", "space_group": "P-4m2", "property": "point defect", "of": {"defect": "Sb on Ge's site"}, "method": {"name": "HSE06 supercell at one k-point, with the atoms relaxed from where r²SCAN left them after a search in PBEsol, and corrected for its size, with r²SCAN's changes of energy in a larger supercell of 96 atoms", "program": "VASP 6.6.1, with our DFT code for the band gap and the permittivities, and pydefect 0.10.1 for the correction", "known_error": "Twenty donors' levels were 0.13 eV from measured ones on average, but the eight deeper than 0.1 eV were 0.3 off and the worst 1.2; those tests had no larger supercell and no relaxation in the hybrid."}, "notes": ["Charges from +1 to −1 were calculated, in a supercell of 48 atoms whose images lie 10.3 Å apart. There, at one mean-value k-point, away from Γ, VASP relaxed seven defect structures with PBEsol, and then, with r²SCAN, the best at each charge that the defect held. A relaxation stops, often at its first step in the second functional, once it is predicted to gain under 4 meV more in the first or 8 meV in the second, and that gain is counted. One that runs out of steps may have up to 50 meV left. The size correction (after Kumagai and Oba) uses a static permittivity of 12.3.", "A DX centre isn't ruled out, since the search has missed that deep state of charge −1 in other such donors. Only the nearest neighbours are listed, so longer bonds may be left out.", "A shallow level's depth isn't the hybrid's own, since the model takes its mass and permittivity from the study in r²SCAN."], "caution": "Some of these results are doubtful; see the notes after them.", "structure": {"cell": {"a": 3.885, "c": 5.493}, "sites": [["Ge", "1a", 0, 0, 0], ["Si", "1c", 0.5, 0.5, 0.5], ["Si", "2g", 0, 0.5, 0.2549]], "relaxed_in": "r²SCAN", "starting_structure": "an ordered model of a disordered alloy, made by putting other elements into a structure from the Materials Project or the Crystallography Open Database and relaxing it with the learned potential PET-OMat"}, "values": {"host_band_gap_eV": 0.93, "stable_charges": [1, 0], "further_charges_may_be_stable": true, "transition_levels": [{"charges": "+1/0", "above_valence_band_eV": 0.9, "below_conduction_band_eV": 0.03, "kind": "shallow donor"}]}, "ground_state": {"method": "r²SCAN", "program": "our DFT code", "energy_above_hull_meV_per_atom": 8, "magnetic_order": "none"}, "notes_on_the_results": {"notes": ["VASP then relaxed the perfect cell and two of the defect's structures in HSE06, on the same lattice. The perfect cell's atoms hardly moved. The valence-band top is the perfect cell's highest level, moved by r²SCAN's step from its k-point to the true top, and the gap of 0.9 eV is HSE06's by our DFT code.", "With r²SCAN, VASP also relaxed the states that are stable or nearly so in a larger supercell, of 96 atoms whose images lie 13.5 Å apart, and corrected them likewise. That changed their energies by −0.01 eV at +1. HSE06 wasn't run in that cell, and its energies at those charges are given the same changes.", "As the Fermi level rises through the gap, the defect's charge goes from +1 to 0. (+1/0) is shallow: no deeper state of its electron was found, and a hydrogen-like model with a calculated band mass of 0.33 free-electron masses binds it by roughly 0.03 eV. No negative state was found to be stable in the gap.", "Counting from the valence-band top, the study from r²SCAN's energies, in the same gap, has (+1/0) shallow, about 0.03 eV from the conduction-band bottom by a hydrogen-like model.", "At a charge of +1, it has 4 Si at 2.54 Å, where Ge had 4 Si at 2.39 Å.", "In HSE06 some of the charge is in a band at a charge of 0, so that state is left out.", "The defect's own relaxation in HSE06 gained 0.00 eV at +1.", "These further numbers aren't settled. A state at a charge of 0 isn't counted, since some of the charge is in a band. If it is counted, then by HSE06's own states, at +1 and 0, (+1/0) lies 0.24 eV inside the conduction band. The energy of so spread an electron depends on the cell. At its one k-point, the perfect crystal's lowest empty level lies 0.66 eV above the conduction-band bottom, and the electron gains up to 0.13 eV by exchange with itself.", "The remaining notes are on the crystal's structure and ground state.", "At its size, the gap in r²SCAN is typically 20 to 40% too narrow, by our tests, and can be under half the real one."]}, "run_times": {"this_property": ["Our DFT code, r²SCAN single point (4 atoms, 108 k-points): 3 s on 4 vCPUs (AMD EPYC).", "Our DFT code, HSE06 single point with band energies (4 atoms, 245 k-points, bands at 4 k-points): 32 s on 16 vCPUs (AMD EPYC).", "Our DFT code, r²SCAN single point with band energies (4 atoms, 216 k-points, bands at 4 k-points): 5 s on 4 vCPUs (AMD EPYC).", "Our DFT code, r²SCAN DFPT Γ-point phonons, permittivity and Born charges with their ground state (4 atoms, 256 k-points, 1,372-point k-mesh for the density and further k-points of its own for the field's response): 28 s on 4 vCPUs (AMD EPYC).", "pydefect, finite-size charge corrections, 8 runs: 1 to 3 s each on 4 vCPUs (AMD EPYC), summing to 16 s.", "Its runs, timed or not, include those on the perfect crystal, and the semilocal search for the defect's structures."]}}